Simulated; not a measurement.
{"formula": "MgAg8Ga4", "space_group": "C2/m", "property": "relaxed structure and formation energy", "method": {"name": "r²SCAN", "program": "dft", "known_error": "On alloys and other crystals with few anions or none in our tests, it missed measured formation enthalpies by 0.05 eV per atom and volumes by 1.5% on average. Its competing phases and elements may have used any of our builds. Put on one zero, their energies agreed within 0.13 meV per atom in nine of ten, but about one magnetic run in fifty ended in another state."}, "notes": ["A learned potential took the relaxation's first steps, and DFT finished it. No distortion of lower symmetry was looked for, except any that an order of spins or orbitals brings, so the crystal may be unstable against one.", "The hull is built from a list of measured and predicted phases of these elements, in the same method. Most of those were relaxed by a learned potential and then loosely by DFT, which in a few left the potential's cell as it was.", "In our tests the cohesive energies of 22 transition metals missed by 0.4 eV per atom on average, and a compound carries its elements' errors in proportion.", "The states at the Fermi level are averaged over about 0.1 eV.", "A label such as Ag1 counts that element's sites, in the structure's order.", "The formation energy is relative to hcp Mg, fcc Ag and α-Ga.", "Our list of phases has no other structure of this formula, so none was compared."], "structure": {"cell": {"a": 8.965, "b": 4.126, "c": 11.954, "beta": 91.38}, "sites": [["Mg", "2a", 0, 0, 0], ["Ag", "4i", 0.0666, 0, 0.7699], ["Ag", "4i", 0.2402, 0, 0.3124], ["Ag", "4i", 0.3095, 0, 0.0776], ["Ag", "4i", 0.4515, 0, 0.6135], ["Ga", "4i", 0.1478, 0, 0.5399], ["Ga", "4i", 0.3761, 0, 0.8422]], "relaxed_in": "r²SCAN", "before_relaxation": {"source": "a calculated one from the Alexandria database", "space_group": "C2/m", "cell": {"a": 9.165, "b": 4.178, "c": 11.948, "beta": 91.67}, "sites": [["Mg", "2a", 0, 0, 0], ["Ag", "4i", 0.0664, 0, 0.7699], ["Ag", "4i", 0.2401, 0, 0.3128], ["Ag", "4i", 0.3111, 0, 0.0758], ["Ag", "4i", 0.4524, 0, 0.6133], ["Ga", "4i", 0.15, 0, 0.5409], ["Ga", "4i", 0.3745, 0, 0.8409]]}}, "values": {"formation_energy_eV_per_atom": -0.01, "energy_above_hull_meV_per_atom": 38, "cohesive_energy_eV_per_atom": 2.78, "band_gap_eV": 0.0, "states_at_fermi_level_per_eV_per_atom": 0.27, "unenhanced_sommerfeld_coefficient_mJ_per_K2_per_mol_of_atoms": 0.64, "density_g_per_cm3": 8.76, "volume_Å3_per_atom": 17.0, "magnetic_order": "none", "dimensions_of_bonding": 3, "is_polar": false, "nearest_neighbours_Å": {"Ga–Ga": 2.79, "Ag–Ga": 2.83, "Mg–Ag": 2.83, "Ag–Ag": 2.84}, "neighbours": {"Mg": "8 Ag (2 at 2.83, 4 at 2.85 and 2 at 2.90 Å) and 4 Ga at 2.99 Å [cuboctahedron]", "Ag1": "4 Ga (2 at 2.83, 1 at 2.86 and 1 at 2.89 Å), 1 Mg at 2.83 Å and 7 Ag (2 at 2.88, 1 at 2.90 and 4 at 2.95 Å) [cuboctahedron]", "Ag2": "7 Ag at 2.84 to 2.90 Å and 5 Ga (1 at 2.86, 2 at 2.88 and 2 at 2.94 Å) [cuboctahedron]", "Ag3": "4 Ga (2 at 2.83, 1 at 2.89 and 1 at 2.96 Å), 3 Mg (2 at 2.85 and 1 at 2.90 Å) and 5 Ag (1 at 2.89, 2 at 2.95 and 2 at 2.96 Å) [cuboctahedron]", "Ag4": "6 Ga at 2.83 to 2.89 Å and 6 Ag at 2.84 to 2.95 Å [cuboctahedron]", "Ga1": "3 Ga (1 at 2.79 and 2 at 2.93 Å) and 9 Ag at 2.84 to 2.89 Å [cuboctahedron]", "Ga2": "10 Ag at 2.83 to 2.96 Å and 2 Mg at 2.99 Å [cuboctahedron]"}, "lowest_mixture_of_other_formulas": [{"formula": "Ag7Ga2", "space_group": "P-62m", "share_of_atoms": 0.71, "formation_energy_eV_per_atom": -0.014, "structure_is_by_analogy": true}, {"formula": "Mg2Ga5", "space_group": "I4/mmm", "share_of_atoms": 0.195, "formation_energy_eV_per_atom": -0.137, "structure_is_from": "the Materials Project"}, {"formula": "Mg2Ag6Ga", "space_group": "P4_2/mnm", "share_of_atoms": 0.095, "formation_energy_eV_per_atom": -0.114, "structure_is_from": "Alexandria"}], "energy_above_that_mixture_meV_per_atom": 38}, "notes_on_the_results": {"notes": ["No lower state came from starting with parallel spins."]}, "run_times": {"relaxation_and_ground_state": ["The learned potential PET-MAD, first guess at the structure, which DFT may not use (13 atoms): 14 s on 4 vCPUs (Intel Xeon).", "r²SCAN single point, 2 runs (13 atoms): 23 s (160 k-points, light settings) and 25 s (48 k-points, spin-polarised) on 4 vCPUs (AMD EPYC).", "r²SCAN single point, 3 runs (13 atoms): from 11 s (160 k-points, spin-polarised, light settings) to 15 s (432 k-points) on 16 vCPUs (AMD EPYC), summing to 37 s.", "r²SCAN relaxation (13 atoms, 200 k-points, 8 steps): 14 s on 16 vCPUs (AMD EPYC).", "r²SCAN single point with band energies (13 atoms, 225 k-points, bands at 283 k-points): 21 s on 16 vCPUs (AMD EPYC).", "Together these used 23 vCPU-minutes."]}}